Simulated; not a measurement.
{"formula": "KAg2CuTe2", "space_group": "C2/m", "property": "relaxed structure and formation energy", "method": {"name": "r²SCAN+rVV10", "program": "dft"}, "notes": ["A learned potential took the relaxation's first steps, and DFT finished it. No distortion of lower symmetry was looked for, except any that an order of spins or orbitals brings, so the crystal may be unstable against one.", "The values with spin–orbit coupling rest on a further run, with no atom moved. All the others leave it out.", "The hull is built from a list of measured and predicted phases of these elements, in the same method. Most of those were relaxed by a learned potential and then loosely by DFT, which in a few left the potential's cell as it was.", "In our tests the cohesive energies of 22 transition metals missed by 0.4 eV per atom on average, and a compound carries its elements' errors in proportion.", "A label such as Ag1 counts that element's sites, in the structure's order.", "The formation energy is relative to bcc K, fcc Ag, fcc Cu and trigonal Te.", "Our list of phases has no other structure of this formula, so none was compared.", "r²SCAN+rVV10 puts Cu's and Ag's filled d levels too high, so such a compound's gap is typically 0.6 to 1.1 eV too narrow, and can close."], "caution": "Some of these results are doubtful; see the notes after them.", "structure": {"cell": {"a": 16.594, "b": 4.434, "c": 8.993, "beta": 112.27}, "sites": [["K", "4i", 0.1371, 0, 0.0649], ["Ag", "4i", 0.0574, 0, 0.4133], ["Ag", "4i", 0.3119, 0, 0.551], ["Cu", "4i", 0.4147, 0, 0.3845], ["Te", "4i", 0.1959, 0, 0.7077], ["Te", "4i", 0.4913, 0, 0.7849]], "relaxed_in": "r²SCAN+rVV10", "before_relaxation": {"source": "a calculated one, made by putting other elements into a structure from the Materials Project or the Crystallography Open Database and relaxing it with the learned potential PET-OMat", "space_group": "C2/m", "cell": {"a": 16.794, "b": 4.537, "c": 9.087, "beta": 112.23}, "sites": [["K", "4i", 0.1393, 0, 0.0657], ["Ag", "4i", 0.0536, 0, 0.406], ["Ag", "4i", 0.3131, 0, 0.5529], ["Cu", "4i", 0.4167, 0, 0.3862], ["Te", "4i", 0.1933, 0, 0.6997], ["Te", "4i", 0.4913, 0, 0.7869]]}}, "values": {"formation_energy_eV_per_atom": -0.4, "energy_above_hull_meV_per_atom": 27, "cohesive_energy_eV_per_atom": 3.13, "band_gap_eV": 0.45, "gap_is_direct": false, "least_direct_gap_eV": 0.53, "density_g_per_cm3": 6.22, "volume_Å3_per_atom": 25.52, "magnetic_order": "none", "formation_energy_with_spin_orbit_eV_per_atom": -0.395, "band_gap_with_spin_orbit_eV": 0.39, "least_direct_gap_with_spin_orbit_eV": 0.41, "dimensions_of_bonding": 3, "is_polar": false, "nearest_neighbours_Å": {"Cu–Te": 2.56, "Ag–Cu": 2.66, "Ag–Te": 2.77, "K–Te": 3.53}, "neighbours": {"K": "7 Te (4 at 3.53, 2 at 3.67 and 1 at 3.69 Å)", "Ag1": "3 Te at 2.77 Å, 4 Cu (2 at 2.79 and 2 at 3.18 Å) and 3 Ag (1 at 2.88 and 2 at 3.03 Å)", "Ag2": "1 Cu at 2.66 Å, 4 Te (1 at 2.78, 1 at 2.92 and 2 at 3.18 Å) and 4 Ag (2 at 2.92 and 2 at 3.03 Å) [AgTe₄ tetrahedron, uneven bonds, angles 88 to 122°]", "Cu": "3 Te (1 at 2.56 and 2 at 2.80 Å), 5 Ag (1 at 2.66, 2 at 2.79 and 2 at 3.18 Å) and 1 Cu at 2.81 Å [1 more Te at 3.33 Å]", "Te1": "4 Ag (1 at 2.77, 1 at 2.78 and 2 at 3.18 Å), 2 Cu at 2.80 Å and 3 K (2 at 3.53 and 1 at 3.69 Å)", "Te2": "1 Cu at 2.56 Å, 3 Ag (2 at 2.77 and 1 at 2.92 Å) and 4 K (2 at 3.53 and 2 at 3.67 Å) [TeCuAg₃K₄ square antiprism]"}, "shortest_distances_of_other_pairs_Å": {"K–Ag": 3.83}, "lowest_mixture_of_other_formulas": [{"formula": "KAg3Te2", "space_group": "C2/m", "share_of_atoms": 0.667, "formation_energy_eV_per_atom": -0.436, "structure_is_from": "the Materials Project"}, {"formula": "KCu2Te2", "space_group": "I4/mmm", "share_of_atoms": 0.278, "formation_energy_eV_per_atom": -0.491, "structure_is_by_analogy": true}, {"formula": "Cu", "share_of_atoms": 0.056}], "energy_above_that_mixture_meV_per_atom": 27}, "notes_on_the_results": {"notes": ["With a gap as narrow as this crystal's, r²SCAN+rVV10 can put the wrong valley lowest, as it does in Ge.", "Through its 3 Te, Ag1 shares edges with 2 Ag, and corners with 3 Ag (Ag–Te–Ag 90 to 107°) and 4 Cu. Through its 4 Te, Ag2 shares edges with 4 Ag and 1 Cu, and corners with 3 Ag (Ag–Te–Ag 88 to 90°) and 5 Cu. Through its 3 Te, Cu shares an edge with 1 Ag, and corners with 9 Ag and 2 Cu (Cu–Te–Cu 105°). That count leaves out K.", "No moments survive from a start with parallel spins.", "The band gap is indirect, from a point near k = (0.44, 0, −0.33) to Γ. At their nearest, the two edges' k-points lie 0.25 Å⁻¹ apart. The least direct gap lies at Γ. Here k is in the reciprocal axes of the conventional cell."], "on_the_method": {"known_error": "On compounds with a large volume per atom in our tests, it missed measured formation enthalpies by 0.06 eV per atom and volumes by 1.7% on average. Its competing phases and elements may have used any of our builds. Put on one zero, their energies agreed within 0.13 meV per atom in nine of ten, but about one magnetic run in fifty ended in another state."}}, "run_times": {"relaxation_and_ground_state": ["The learned potential PET-MAD, first guess at the structure, which DFT may not use (12 atoms): 14 s on 4 vCPUs (AMD EPYC).", "r²SCAN+rVV10 single point, 4 runs (12 atoms): from 14 s (48 k-points) to 65 s (36 k-points, spin-polarised) on 4 vCPUs, summing to 2.3 min.", "r²SCAN+rVV10 relaxation (12 atoms, 64 k-points, 7 steps): 23 s on 4 vCPUs (AMD EPYC 9R45).", "r²SCAN+rVV10 single point with band energies, 2 runs (12 atoms, 80 k-points): 20 s (bands at 22 k-points) and 51 s (bands at 142 k-points) on 4 vCPUs.", "r²SCAN+rVV10+SOC single point with band energies (12 atoms, 48 k-points, bands at 10 k-points): 3.0 min on 4 vCPUs (AMD EPYC 7R43).", "Together these used 29 vCPU-minutes."]}}